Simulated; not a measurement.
{"formula": "Ni3In", "space_group": "P6_3/mmc", "property": "electric field gradients and quadrupole couplings", "method": {"name": "r²SCAN", "program": "our DFT code", "known_error": "In our tests on 74 crystals, none a known magnet or with a U, 83 quadrupole couplings lay typically 10% from the measured ones, but small ones can be far off, and in four salts with nearly degenerate d orbitals Fe's Mössbauer splittings were mostly 1.6 to 3 times too large."}, "notes": ["The gradients are for atoms at rest. Vzz is the tensor's principal value of largest size. A coupling is the size of eQVzz/h, for the isotope's tabulated quadrupole moment Q (Stone, IAEA, INDC(NDS)-0833, 2021).", "Spin–orbit coupling is left out, which can move the gradients at and beside In. In our tests it moved some heavy elements' by next to nothing, and Bi's in Bi₂Se₃ by over half.", "The gradient at Ni is less sure than the known error says. In our repeats of gradients over 0.3 × 10²¹ V/m² that passed our other checks, our DFT code's and VASP's sizes differed by over a quarter at 17 of 48 sites of Ni and 12 of 44 of Ir, against 4% of all others."], "caution": "Some of these results are doubtful; see the notes after them.", "structure": {"cell": {"a": 5.298, "c": 4.176}, "sites": [["Ni", "6h", 0.844, 0.688, 0.25], ["In", "2c", "1/3", "2/3", 0.25]], "relaxed_in": "r²SCAN", "starting_structure": "a calculated one from the Materials Project"}, "values": {"sites": {"Ni": {"Vzz_1e21_V_per_m2": -1.8, "asymmetry": 0.71, "isotope": "61Ni", "quadrupole_coupling_size_MHz": 7.04, "highest_NQR_line_MHz": 3.8}, "In": {"Vzz_1e21_V_per_m2": 0.6, "asymmetry": 0.53, "Vzz_axis": "at right angles to c", "isotope": "115In", "quadrupole_coupling_size_MHz": 11.2, "highest_NQR_line_MHz": 1.82}}}, "ground_state": {"method": "r²SCAN", "program": "our DFT code", "energy_above_hull_meV_per_atom": 51, "magnetic_order": "antiferromagnetic"}, "notes_on_the_results": {"notes": ["At In, a coarser mesh of k-points changes the gradient by 6%.", "By Löwdin's projections, In's p orbital along the axis of Vzz holds 0.86 electrons, and the two across it 0.88 each on average. These counts move charge from anions to cations, so they compare only between sites with like neighbours, and to about 0.03 electron. So small an imbalance says little about the gradient.", "At Ni, a coarser mesh of k-points may change the gradient by up to a quarter, or by 0.04 × 10²¹ V/m² where it is small.", "The gradients are those of the magnetic state, whose order, uneven filling of the orbitals or slight distortion can give a site a gradient or an asymmetry that the structure's symmetry forbids. Where it makes a site's atoms differ, the largest is given. Vzz runs from −1.80 to −1.54 at Ni. An NQR line leaves out the hyperfine field of that order, which would split it.", "The remaining notes are on the crystal's structure and ground state.", "DFT often gives a metal weak moments that the real one lacks, so this one's may not be real.", "In its magnetic order, a distortion strains the crystal by up to 0.3% and shifts atoms by up to 0.01 Å, which is averaged out in the structure that is given."]}, "run_times": {"this_property": ["Our DFT code, r²SCAN single point with electric field gradients, 2 runs (16 atoms, spin-polarised): 29 s (880 k-points) and 39 s (432 k-points) on 16 vCPUs.", "Our DFT code, r²SCAN single point (16 atoms, 600 k-points, spin-polarised): 31 s on 16 vCPUs (AMD EPYC).", "Together these used 26 vCPU-minutes."]}}